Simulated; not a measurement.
{"formula": "WSiO5", "space_group": "C2/c", "property": "dielectric response", "method": {"name": "r²SCAN perturbation theory, at 0 K", "program": "dft", "known_error": "In our tests against measurements, in r²SCAN, electronic permittivities under 5, in transition metals' compounds, were typically 10% off (4 crystals)."}, "notes": ["The indices and the reflectance, at normal incidence, hold well below the gap and above the vibrations, and the polarisability is by Clausius and Mossotti's relation. A single permittivity is a mean over directions, and the single index and the reflectance follow from the mean electronic permittivity. The principal indices are listed lowest first, and the birefringence is their spread.", "Tensors have x along a and y in the plane of a and b, and a Born tensor is that of the atom at its site's listed position, with a row for each direction of the field. An element's sites are numbered in the structure's order.", "The listed frequencies are harmonic, at Γ and transverse, with each degenerate set given once, and a negative one is imaginary. Stability away from Γ wasn't calculated.", "The values leave out spin–orbit coupling.", "The remaining notes are on the crystal's structure and ground state.", "The gap in r²SCAN is typically 20 to 30% too narrow, by our tests."], "values": {"static_permittivity": null, "electronic_permittivity": 4.39, "ionic_permittivity": null, "refractive_index": 2.1, "principal_refractive_indices": [1.933, 2.007, 2.325], "birefringence": 0.392, "reflectance_below_the_gap": 0.125, "electronic_polarisability_Å3_per_formula_unit": 11.2, "static_permittivity_tensor": null, "electronic_permittivity_tensor": [[4.36, 0, -0.59], [0, 3.74, 0], [-0.59, 0, 5.08]], "born_charges_e": [{"site": "W", "mean": 8.46, "tensor": [[8.41, 0.03, -2.11], [-1.8, 6.01, -0.18], [-2.09, 0.21, 10.97]]}, {"site": "Si", "mean": 4.6, "tensor": [[5.01, 0, 0.87], [0, 4.82, 0], [0.87, 0, 3.98]]}, {"site": "O1", "mean": -3.33, "tensor": [[-2.7, 0, 3.16], [0, -0.78, 0], [3.14, 0, -6.51]]}, {"site": "O2", "mean": -2.36, "tensor": [[-1.55, 0.76, 0.42], [0.64, -3.49, -0.87], [0.42, -1.27, -2.05]]}, {"site": "O3", "mean": -2.51, "tensor": [[-3.82, -0.54, -1.38], [-1.08, -1.54, -0.54], [-1.38, -0.32, -2.18]]}], "infrared_active_frequencies_cm-1": [-205, 134, 149, 212, 244, 258, 270, 314, 332, 358, 379, 437, 451, 494, 550, 600, 604, 848, 874, 918, 994], "permittivity_that_each_adds": null, "other_optical_frequencies_cm-1": [88, 151, 186, 261, 308, 354, 400, 419, 449, 509, 537, 577, 619, 775, 908, 920, 1056, 1108], "highest_polar_longitudinal_frequency_cm-1": 1150}, "structure": {"cell": {"a": 7.431, "b": 7.417, "c": 7.341, "beta": 119.5}, "sites": [["W", "4a", 0, 0, 0], ["Si", "4e", 0, 0.3775, 0.25], ["O", "4e", 0, 0.9345, 0.25], ["O", "8f", -0.001, 0.2457, 0.072], ["O", "8f", 0.2054, 0.5005, 0.3517]], "relaxed_in": "r²SCAN", "starting_structure": "a calculated one from the Alexandria database"}, "ground_state": {"method": "r²SCAN", "program": "dft", "energy_above_hull_meV_per_atom": 62, "magnetic_order": "none"}, "notes_on_the_results": {"notes": ["The static permittivity is too unsure to count as a result. A vibration at Γ is imaginary, at 205i cm⁻¹, so in r²SCAN the crystal would distort, unless zero-point motion or heat holds it. The ions' response holds only at a minimum. Moving the atoms along the vibration at 205i cm⁻¹ would lower the space group to Cc. From the electrons and the real vibrations alone, the static permittivity would be 10.3 along b, and from 13.8 to 22.0 in the plane of a and c, with a mean of 15.4.", "The lowest optical vibration's kinetic energy is 51% O and 40% W, and the highest one's 83% O and 17% Si.", "By site, the lowest vibration's kinetic energy is 40% W, 18% O3, 17% O1 and 16% O2.", "The structure's symmetry forbids piezoelectricity."]}, "run_times": {"this_property": ["r²SCAN DFPT Γ-point phonons, permittivity and Born charges with their ground state (14 atoms, 100 k-points, further k-points of its own for the field's response): 5 s on one H100 GPU."]}}